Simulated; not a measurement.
{"formula": "C16H14ClNO4", "space_group": "P-1", "property": "spin–orbit splittings at the band edges", "method": {"name": "r²SCAN with spin–orbit coupling", "program": "dft", "known_error": "In our tests on 11 semiconductors with no atom heavier than tellurium, r²SCAN's split-off energies were typically 5% under the measured ones (in Carrier and Wei, arXiv:cond-mat/0403409), while its gaps are usually too narrow, and its spin splittings have had only one test against measurement (Sakano et al., arXiv:1205.3005)."}, "notes": ["The bands, and so the gap, were made self-consistent with spin–orbit coupling, with no atom moved.", "The crystal has an inversion, which with time reversal keeps every level twofold, so no band's spins are split.", "Coordinates of k are in the reciprocal axes of the conventional cell."], "caution": "The crystal's structure or ground state is in some doubt; see the notes after the results.", "values": {"r²SCAN_gap_without_the_coupling_eV": 1.85, "r²SCAN_gap_with_the_coupling_eV": 1.85, "valence_top_at": "zone-boundary point k = (0, 0.5, 0)", "conduction_bottom_at": "zone-boundary point k = (0, 0, 0.5)", "valence_spin_splitting_meV": 0, "valence_spin_splitting_coefficient_α_eV_Å": 0, "conduction_spin_splitting_meV": 0, "conduction_spin_splitting_coefficient_α_eV_Å": 0}, "structure": {"cell": {"a": 8.024, "b": 8.091, "c": 12.251, "alpha": 98.21, "beta": 91.44, "gamma": 117.36}, "sites": [["C", "2i", 0.0105, 0.2006, 0.4684], ["C", "2i", 0.0168, 0.8802, 0.652], ["C", "2i", 0.0998, 0.6454, 0.3817], ["C", "2i", 0.1272, 0.7383, 0.4907], ["C", "2i", 0.163, 0.8428, 0.903], ["C", "2i", 0.1645, 0.9071, 0.7206], ["C", "2i", 0.214, 0.7476, 0.081], ["C", "2i", 0.2249, 0.9072, 0.0246], ["C", "2i", 0.2253, 0.5813, 0.3436], ["C", "2i", 0.2445, 0.1729, 0.8734], ["C", "2i", 0.2824, 0.7681, 0.5615], ["C", "2i", 0.3131, 0.8623, 0.678], ["C", "2i", 0.335, 0.2981, 0.79], ["C", "2i", 0.3792, 0.6116, 0.4141], ["C", "2i", 0.4085, 0.7056, 0.5224], ["C", "2i", 0.411, 0.5064, 0.8365], ["H", "2i", 0.021, 0.3791, 0.6725], ["H", "2i", 0.0696, 0.6342, 0.0747], ["H", "2i", 0.1363, 0.9659, 0.0604], ["H", "2i", 0.2004, 0.5068, 0.2591], ["H", "2i", 0.2338, 0.2552, 0.7169], ["H", "2i", 0.2659, 0.8025, 0.1684], ["H", "2i", 0.2997, 0.6857, 0.0442], ["H", "2i", 0.2981, 0.536, 0.8646], ["H", "2i", 0.3672, 0.0274, 0.0364], ["H", "2i", 0.4466, 0.2656, 0.7612], ["H", "2i", 0.4739, 0.5921, 0.773], ["H", "2i", 0.4775, 0.5619, 0.3854], ["H", "2i", 0.4711, 0.2686, 0.4229], ["H", "2i", 0.4812, 0.4478, 0.094], ["O", "2i", 0.0992, 0.6795, 0.8568], ["O", "2i", 0.1449, 0.2194, 0.5276], ["O", "2i", 0.2253, 0.2289, 0.9667], ["O", "2i", 0.4544, 0.9043, 0.739], ["N", "2i", 0.1861, 0.9784, 0.8354], ["Cl", "2i", 0.1547, 0.0686, 0.3]], "relaxed_in": "r²SCAN+rVV10", "starting_structure": "a measured one from the Crystallography Open Database"}, "ground_state": {"method": "r²SCAN+rVV10", "program": "dft", "energy_above_hull_meV_per_atom": 256, "magnetic_order": "none"}, "notes_on_the_results": {"notes": ["Without the coupling, neither edge is a threefold level that lies clear of the other bands, so no split-off energy is given.", "The remaining notes are on the crystal's structure and ground state.", "In our tests on crystals of molecules, so narrow a gap in r²SCAN+rVV10 was typically 25 to 40% narrower than HSE06's, which may itself be too narrow."]}, "run_times": {"this_property": ["r²SCAN single point, 2 runs (72 atoms): 10 s (18 k-points) and 20 s (75 k-points) on 16 vCPUs (AMD EPYC).", "r²SCAN single point with band energies, 2 runs (72 atoms, 18 k-points): 22 s (bands at 66 k-points) and 41 s (bands at 96 k-points) on 16 vCPUs (AMD EPYC).", "r²SCAN+SOC single point with band energies (72 atoms, 18 k-points, with a search for the band edges over many further k-points): 50 s on 16 vCPUs (Intel Xeon).", "Together these used 38 vCPU-minutes."]}}